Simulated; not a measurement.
{"material": "R-3m PtCoO₂(01-12) on C2/m TaAs₂(100)", "family": "joints between two conductors", "design": {"substrate": "TaAs2", "film": "PtCoO2", "fit": 1}, "method": "One abrupt interface between two stoichiometric slabs in vacuum, at 0 K, with the film strained to the substrate. Indices are on the axes of each space group's standard setting. Each crystal was relaxed beforehand in r²SCAN+rVV10 in VASP. The learned potential PET-MAD ranked its faces and endings, and with D3 chose the arrangement, and but for magnetic metals and some other magnets set the film's thinning and inner displacements and each slab's far face, which DFT holds as they are. r²SCAN+rVV10 in our DFT code (PAW, 480 eV, dipole correction) relaxed up to 6 Å on each side of the interface, and the same atoms of each slab alone, for up to three pairs of endings. The values are those of the pair with the highest work of separation less the cost of its two cuts, which is the potential's less what the bare slabs gain in DFT.", "check_against_measurements": {"summary": "The works were compared with published values for 30 pairs. The 6 pairs of solid elements, whose values rest on estimated surface energies, were 0.27 J/m² off (root mean square), but the 24 of a metal on a carbide, nitride or boride, mostly measured as liquid drops and then raised by 28% (the median by which the solid metals' calculated surface energies exceed their liquids' measured surface tensions), were 1.3 J/m² too high on average, and their differences hardly beat predicting none (1.15 against 1.26 J/m²). The work functions of 41 faces, nearly all of elements, were 0.31 eV off, and 0.11 eV too low on average. Works between other compounds, and the distance, are unchecked. About a fifth of the library was added after this comparison: most of its magnets, ordered alloys and semimetals, every crystal of over 24 atoms, and those with Pr, Nd or a noble gas.", "properties": {"work of separation": {"bar": "missed, with an error in a change of 1.18 J/m², against a bar of 0.45 and 1.44 for predicting no change", "least_change_taken_as_resolved": "1.45 J/m²"}, "contact potential": {"bar": "missed, with an error in a change of 0.41 eV, against a bar of 0.30 and 0.82 for predicting no change", "least_change_taken_as_resolved": "0.45 eV"}}}, "warnings": ["Nothing tests how far the two crystals would react in time, or whether this interface could be grown. Other faces, endings or oxygen contents can give very different values."], "caution": "Some of these results are doubtful; see the notes after them.", "substrate": {"formula": "TaAs2", "space_group": "C2/m", "lattice_lengths_A": [9.348, 3.406, 7.78], "face": "(100)", "cells_in_the_ending": 1, "outer_planes_before_relaxing": "As, TaAs at 0.4 Å, TaAs at 2.1 Å, As at 2.5 Å", "on_the_relaxed_bare_face": "each element's outermost atom lies at a depth of 0.0 Å for As and 0.7 Å for Ta", "bare_work_function_eV": 5.01}, "film": {"formula": "PtCoO2", "space_group": "R-3m", "lattice_lengths_A": [2.815, 2.815, 17.819], "face": "(01-12)", "cells_in_the_ending": 1, "outer_planes_before_relaxing": "O, PtCo at 0.5 Å, O at 1.1 Å, O at 2.4 Å", "on_the_relaxed_bare_face": "each element's outermost atom lies at a depth of 0.0 Å for O, 0.5 Å for Co and 0.5 Å for Pt", "note": "The lattice lengths are the unstrained crystal's, and the bare levels the strained film's.", "bare_work_function_eV": 4.97}, "fit": "3 cells of PtCoO₂(01-12) on 2 of TaAs₂(100), with [2-201] along [010], in 53.0 Å² and 96 atoms; the film is strained by +1.8% and +0.1% in the plane and −0.6% along its normal", "values": {"work_of_separation_J_per_m2": 2.44, "shortest_distance_across_A": 1.99, "contact_potential_eV": -0.04}, "standard_errors": {}, "definitions": {"work_of_separation_J_per_m2": "The energy to part the interface into two relaxed slabs, with the film still strained.", "shortest_distance_across_A": "The shortest distance between an atom of the substrate and one of the film.", "contact_potential_eV": "The film's work function less the substrate's, on the bare faces that join."}, "search": ["the learned potential PET-MAD, with D3's dispersion, relaxed 32 placings, and has a work of separation of 2.58 J/m² for this one", "TaAs₂ ends, before relaxing and in one cell of its face, in As, TaAs at 0.4 Å, TaAs at 2.1 Å, As at 2.5 Å", "PtCoO₂ ends, before relaxing and in one cell of its face, in O, PtCo at 0.5 Å, O at 1.1 Å, O at 2.4 Å"], "other_endings": [], "bonding": "shortest distance across 1.99 Å (O–As, the film's atom first); contacts within 1.17 times their covalent radii and 0.7 Å of both atoms' shortest: O–As 1.9 per nm² at 1.99 Å, O–Ta 1.9 per nm² at 2.00 Å, Co–As 3.8 per nm² at 2.33 Å, Pt–As 3.8 per nm² at 2.50–2.56 Å, Co–Ta 1.9 per nm² at 2.82 Å, Pt–Ta 3.8 per nm² at 2.97–3.17 Å", "structure": {"cell_A": [[-6.812, 0.0, 0.0], [-3.406, -7.78, 0.0], [0.0, 0.0, 35.84]], "symbols": "As As Ta Ta As As As As Ta Ta As As As As Ta Ta As As As As Ta Ta As As As As Ta Ta As As As As Ta Ta As As O Co Pt O O Co Pt O O Co Pt O O Co Pt O O Co Pt O O Co Pt O O Co Pt O O Co Pt O O Co Pt O O Co Pt O O Co Pt O O Co Pt O O Co Pt O O Co Pt O O Co Pt O", "substrate_atoms": 36, "positions_from_the_learned_potential_A": [[-3.4, -1.91, 6.76], [-5.1, -5.2, 7.04], [-5.11, -0.08, 7.35], [-6.81, -3.94, 8.67], [-3.4, -6.6, 8.87], [-5.11, -1.88, 9.27], [-5.11, -4.42, 10.74], [-3.4, -7.48, 11.18], [-3.4, -2.36, 11.29], [-5.11, -6.26, 12.76], [-5.1, -1.15, 12.95], [-3.42, -4.19, 13.26], [-3.4, -6.74, 14.82], [-5.06, -1.97, 15.28], [-5.11, -4.62, 15.29], [-6.83, -0.82, 16.86], [-3.37, -3.51, 17.03], [-5.08, -6.51, 17.08], [-6.81, -1.91, 6.76], [-8.51, -5.2, 7.04], [-1.7, -0.08, 7.35], [-3.4, -3.94, 8.67], [-6.81, -6.6, 8.87], [-1.7, -1.88, 9.27], [-8.51, -4.42, 10.74], [-6.81, -7.48, 11.18], [-6.81, -2.36, 11.29], [-8.51, -6.26, 12.76], [-1.71, -1.14, 12.93], [-6.81, -4.19, 13.27], [-6.78, -6.73, 14.84], [-1.73, -2.03, 15.24], [-8.53, -4.68, 15.28], [-3.33, -0.81, 16.96], [-6.92, -3.52, 17.0], [-8.49, -6.59, 17.12], [-0.75, -1.17, 29.08], [-2.31, -0.31, 28.6], [-5.84, -0.37, 28.56], [-2.9, -2.12, 28.18], [-1.97, -0.17, 26.8], [-2.47, -1.93, 26.32], [-3.6, -7.12, 26.27], [-4.09, -1.1, 25.8], [-2.02, -1.74, 24.49], [-3.65, -0.91, 23.99], [-7.05, -0.91, 23.99], [-4.14, -2.68, 23.48], [-3.21, -0.72, 22.16], [-3.71, -2.49, 21.65], [-4.84, -7.68, 21.69], [-3.07, -6.85, 21.18], [-3.26, -2.29, 19.8], [-9.4, -6.64, 19.3], [-1.52, -1.46, 19.27], [-6.54, -0.65, 18.84], [-6.42, -3.76, 29.08], [-7.99, -2.91, 28.6], [-4.7, -2.96, 28.56], [-8.57, -4.71, 28.18], [-7.65, -2.76, 26.8], [-8.15, -4.53, 26.32], [-5.87, -1.93, 26.27], [-2.96, -3.7, 25.8], [-7.69, -4.33, 24.49], [-2.51, -3.5, 23.99], [-5.92, -3.5, 23.99], [-3.01, -5.27, 23.48], [-2.07, -3.31, 22.16], [-2.57, -5.08, 21.65], [-7.11, -2.47, 21.69], [-5.35, -1.65, 21.18], [-8.91, -4.88, 19.8], [-4.87, -1.46, 19.26], [-7.1, -4.03, 19.39], [-5.34, -3.2, 18.93], [-5.29, -6.36, 29.08], [-6.85, -5.5, 28.6], [-3.57, -5.55, 28.56], [-7.44, -7.31, 28.18], [-6.51, -5.35, 26.8], [-7.01, -7.12, 26.32], [-4.73, -4.53, 26.27], [-8.63, -6.29, 25.8], [-6.56, -6.92, 24.49], [-8.19, -6.1, 23.99], [-4.78, -6.1, 23.99], [-5.28, -0.08, 23.49], [-7.75, -5.9, 22.16], [-8.25, -7.67, 21.66], [-5.97, -5.08, 21.69], [-4.2, -4.26, 21.18], [-7.8, -7.48, 19.83], [-3.75, -4.05, 19.28], [-6.03, -6.64, 19.39], [-4.22, -5.83, 18.86]], "relaxed_positions_A": [[-3.4, -1.91, 6.76], [-5.1, -5.2, 7.04], [-5.11, -0.08, 7.35], [-6.81, -3.94, 8.67], [-3.4, -6.6, 8.87], [-5.11, -1.88, 9.27], [-5.11, -4.42, 10.74], [-3.4, -7.48, 11.18], [-3.4, -2.36, 11.29], [-5.11, -6.24, 12.78], [-5.1, -1.15, 12.96], [-3.39, -4.2, 13.27], [-3.39, -6.73, 14.82], [-5.04, -2.0, 15.3], [-5.08, -4.64, 15.31], [-6.76, -0.79, 16.89], [-3.36, -3.5, 17.06], [-4.99, -6.48, 17.14], [-6.81, -1.91, 6.76], [-8.51, -5.2, 7.04], [-1.7, -0.08, 7.35], [-3.4, -3.94, 8.67], [-6.81, -6.6, 8.87], [-1.7, -1.88, 9.27], [-8.51, -4.42, 10.74], [-6.81, -7.48, 11.18], [-6.81, -2.36, 11.29], [-8.5, -6.26, 12.78], [-1.69, -1.14, 12.95], [-6.81, -4.19, 13.29], [-6.77, -6.72, 14.89], [-1.71, -2.0, 15.29], [-8.52, -4.67, 15.31], [-3.33, -0.77, 17.02], [-6.88, -3.49, 17.02], [-8.49, -6.53, 17.2], [-0.8, -1.17, 29.11], [-2.37, -0.32, 28.63], [-5.89, -0.37, 28.59], [-2.95, -2.12, 28.21], [-2.03, -0.17, 26.83], [-2.52, -1.94, 26.35], [-3.65, -7.12, 26.3], [-4.15, -1.11, 25.83], [-2.07, -1.74, 24.52], [-3.7, -0.91, 24.02], [-7.11, -0.91, 24.02], [-4.2, -2.68, 23.51], [-3.26, -0.72, 22.2], [-3.76, -2.48, 21.67], [-4.88, -7.67, 21.73], [-3.12, -6.85, 21.21], [-3.31, -2.28, 19.82], [-9.43, -6.62, 19.33], [-1.56, -1.46, 19.3], [-6.58, -0.64, 18.87], [-6.48, -3.76, 29.11], [-8.05, -2.91, 28.63], [-4.76, -2.96, 28.59], [-8.63, -4.72, 28.21], [-7.7, -2.76, 26.83], [-8.2, -4.53, 26.35], [-5.93, -1.93, 26.3], [-3.01, -3.7, 25.83], [-7.75, -4.33, 24.52], [-2.57, -3.5, 24.02], [-5.97, -3.51, 24.02], [-3.07, -5.27, 23.51], [-2.12, -3.3, 22.19], [-2.62, -5.07, 21.68], [-7.15, -2.46, 21.72], [-5.39, -1.65, 21.2], [-8.96, -4.87, 19.85], [-4.92, -1.46, 19.25], [-7.14, -4.02, 19.45], [-5.39, -3.22, 18.92], [-5.34, -6.36, 29.11], [-6.91, -5.5, 28.63], [-3.62, -5.56, 28.59], [-7.49, -7.31, 28.21], [-6.57, -5.35, 26.83], [-7.07, -7.12, 26.35], [-4.79, -4.53, 26.3], [-8.69, -6.29, 25.83], [-6.61, -6.92, 24.52], [-8.24, -6.1, 24.02], [-4.84, -6.1, 24.02], [-5.34, -0.09, 23.52], [-7.79, -5.9, 22.2], [-8.3, -7.68, 21.69], [-6.01, -5.07, 21.73], [-4.25, -4.26, 21.2], [-7.85, -7.48, 19.88], [-3.79, -4.04, 19.28], [-6.08, -6.65, 19.46], [-4.28, -5.83, 18.88]], "largest_force_eV_per_A": 0.035}, "notes_on_the_results": {"warnings": ["TaAs₂ has few states at its Fermi level, which its faces, strain or doping can therefore move, and it's calculated without spin–orbit coupling."]}, "run_times": ["structure search with the learned potential PET-MAD and D3 (96 atoms): 181 s on 16 vCPUs (AMD EPYC).", "r²SCAN+rVV10 relaxation of a slab in our DFT code, 3 runs (36 to 96 atoms): 50 to 222 s each on 16 vCPUs (AMD EPYC, Intel Xeon).", "r²SCAN+rVV10 single point of a slab in our DFT code (96 atoms): 371 s on 60 vCPUs (AMD EPYC).", "r²SCAN+rVV10 single point of a slab in our DFT code, 2 runs (36 to 60 atoms): 103 to 242 s each on 16 vCPUs (AMD EPYC)."]}